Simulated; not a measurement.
{"formula": "Y8CuAg2", "space_group": "C2/m", "property": "orbital make-up of the electronic states", "method": {"name": "r²SCAN, with Löwdin's projections of the states", "program": "our DFT code", "known_error": "In our tests on 61 crystals, our DFT code and VASP agreed within 0.05 eV on a centre and 1 point on a share nine times in ten, but another choice of orbitals often changes a share by 10 to 60% of itself, and typically moves a centre by 0.1 eV, or by 0.3 for an early metal's d and 0.7 for a metal's p."}, "notes": ["Our DFT code projects the states on free atoms' orbitals, made orthogonal by Löwdin's method, and our own script averages over energy, so counts and shares are approximate.", "A shell's centre is the mean energy of the middle 80% of its filled states, over all its element's atoms, and its marks are the means around their 10% and 90% points. Its count includes its share of the bonds, so a formally empty shell has one too.", "Energies are from the Fermi level, and states are counted down to −12 eV, or −17 for Y 4d. A shell may have gaps between its marks, so its centre is a mean and needn't be a level. Weight in a distant band can pull a mark far out, and the centre too.", "Densities of states are of both spins, and are converged to about 5%, except beside narrow peaks and in dips. Those at the Fermi level are averaged over about 0.1 eV, so beside a steep edge they take in its tail.", "The rest of the states lies in shells that aren't named, such as most elements' outer s, or in no orbital, as between the atoms. Most metals' empty p shells aren't projected on, so their neighbours' counts and shares take in part of that weight.", "The d shell of Y is wide enough to take in part of the neighbours' states, so its weight in the filled states and at the Fermi level can be too high."], "caution": "The crystal's structure or ground state is in some doubt; see the notes after the results.", "structure": {"cell": {"a": 17.71, "b": 5.217, "c": 6.832, "beta": 106.61}, "sites": [["Y", "4i", 0.09, 0, 0.4439], ["Y", "4i", 0.163, 0, 0.9739], ["Y", "4i", 0.2999, 0, 0.6834], ["Y", "4i", 0.4703, 0, 0.2128], ["Cu", "2a", 0, 0, 0], ["Ag", "4i", 0.315, 0, 0.2754]], "relaxed_in": "r²SCAN", "starting_structure": "a calculated one from the Alexandria database"}, "values": {"filled_shells": {"Y 4d": {"electrons_per_atom": 2.1, "centre_eV": -1.15, "lower_mark_eV": -3.5, "upper_mark_eV": -0.2}, "Cu 3d": {"electrons_per_atom": 9.7, "centre_eV": -3.02, "lower_mark_eV": -3.1, "upper_mark_eV": -2.8}, "Ag 4d": {"electrons_per_atom": 9.7, "centre_eV": -5.24, "lower_mark_eV": -5.4, "upper_mark_eV": -5.1}}, "states_at_the_fermi_level_per_eV_per_atom": 0.91, "mean_states_per_eV_per_atom_in_ranges_from_the_fermi_level": {"−1.5 to 0 eV": 0.89, "−0.3 to 0 eV": 1.04, "0 to 0.3 eV": 0.74, "0 to 1.5 eV": 1.1}, "shares_at_the_fermi_level_percent": {"Y 4d": 77, "Cu 3d": 2, "Ag 4d": 1, "the rest": 19}, "states_at_the_fermi_level_per_eV_per_atom_of_its_element": {"Y 4d": 0.97, "Cu 3d": 0.21, "Ag 4d": 0.057}}, "ground_state": {"method": "r²SCAN", "program": "our DFT code", "energy_above_hull_meV_per_atom": 44, "magnetic_order": "ferromagnetic"}, "notes_on_the_results": {"notes": ["Within 1.5 eV of the Fermi level the density of states, per eV and atom and averaged over about 0.1 eV, is highest (1.57) at the upper end of that range. Within 1.5 eV of the Fermi level it is lowest (0.43) at the lower end of that range.", "The remaining notes are on the crystal's structure and ground state.", "DFT often gives a metal weak moments that the real one lacks, so this one's may not be real."]}, "run_times": {"this_property": ["Our DFT code, r²SCAN single point with density of states (11 atoms, 294 k-points, 1,690-point k-mesh for the density of states, spin-polarised): 2.9 min on 16 vCPUs (AMD EPYC)."]}}